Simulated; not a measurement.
{"formula": "Ni4GeSi3", "space_group": "Pm", "property": "surface energy and work function", "of": {"face": "(1 0 0)", "terminations": ["half a plane of Ge, with Si at 0.71 Å beneath it as cut", "half a plane of Ge, with Ni at 0.92 Å beneath it as cut"]}, "method": {"name": "r²SCAN on a slab", "program": "dft", "known_error": "In our r²SCAN tests, work functions were 0.2 eV too low on average and up to 0.7 (37 faces of 16 crystals), and five elements' mean surface energies within 21% of measurement; compounds' are untested."}, "notes": ["The slab has no spin, so any moment that Ni would take up at the face is left out.", "The surface stress is rough: in our test on one face of a metal, it went from 0.8 to 1.9 N/m with the mesh and the thickness.", "The cut leaves half of one plane on each side, and a face that ends in a whole plane can have very different values.", "The cut breaks 15.8 Ni–Ge (2.32 to 2.43 Å), 15.8 Ni–Si (2.27 to 2.41 Å), 10.6 Ni–Ni (2.70 to 2.76 Å) and 5.3 Ge–Si (2.71 Å) bonds per nm², for the two new faces together.", "The slab's two sides differ, so its energy and stress are their means, and any pair of numbers is in the order of the terminations.", "The slab is bare and stoichiometric. A learned potential (PET-OMat) chose its cut and starting positions, from which r²SCAN relaxed it, with its middle held. A reconstruction may have been missed, and no other thickness was tried."], "values": {"mean_surface_energy_J_per_m2": 2.07, "work_function_eV": [4.84, 4.78], "mean_tensile_surface_stress_averaged_over_directions_N_per_m": 3.0, "outer_atoms_move_out_from_slab_middle_A": [{"Ge": 0.11}, {"Ge": -0.11}]}, "structure": {"cell": {"a": 5.172, "b": 3.357, "c": 5.644, "beta": 90.07}, "sites": [["Ni", "1a", 0, 0, 0], ["Ni", "1a", 0.4943, 0, 0.8825], ["Ni", "1b", 0.0183, 0.5, 0.3692], ["Ni", "1b", 0.5029, 0.5, 0.4931], ["Ge", "1a", 0.8227, 0, 0.6017], ["Si", "1a", 0.3247, 0, 0.2672], ["Si", "1b", 0.1895, 0.5, 0.7735], ["Si", "1b", 0.6863, 0.5, 0.1059]], "relaxed_in": "r²SCAN", "starting_structure": "a calculated one from the Open Quantum Materials Database", "slab": {"atoms": 48, "thickness_A": 15.5, "surface_cell": {"a": 6.71, "b": 6.57, "gamma": 59.3}}}, "ground_state": {"method": "r²SCAN", "program": "dft", "energy_above_hull_meV_per_atom": 23, "magnetic_order": "none"}, "notes_on_the_results": {"notes": ["Another cut of this face gives 2.1 J/m², as the mean of its two sides."]}, "run_times": {"this_property": ["The learned potential PET-OMat, first guess at the structure, which DFT may not use (8 atoms): 11 s on 4 vCPUs (AMD EPYC).", "The learned potential PET-OMat, screening and relaxations of candidate slabs, 4 runs (at most 112 atoms): from 65 s (1 face) to 5.0 min (14 faces) on 16 vCPUs, summing to 8.6 min.", "r²SCAN relaxation in a fixed cell, 5 runs (cell with vacuum): from 34 s (24 atoms, 55 k-points, 4 steps) to 2.6 min (48 atoms, 42 k-points, 5 steps) on 16 vCPUs (AMD EPYC), summing to 7.5 min.", "r²SCAN single point, 10 runs: from 22 s (8 atoms, 2,312 k-points) to 4.2 min (48 atoms, 99 k-points, cell with vacuum) on 16 vCPUs (AMD EPYC), summing to 14 min.", "Together these used 8.0 vCPU-hours.", "These runs were for 5 cuts of its faces together."]}}